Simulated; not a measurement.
{"formula": "K3SmSi2O7", "space_group": "P6_3/mcm", "property": "electric field gradients and quadrupole couplings", "method": {"name": "r²SCAN", "program": "our DFT code", "known_error": "In our tests on 74 crystals, 83 quadrupole couplings of various elements lay typically 10% from the measured ones, and within 25% four times in five, though small ones can be far off."}, "notes": ["The gradients are for atoms at rest. Vzz is the tensor's principal value of largest size. A coupling is the size of eQVzz/h, for the isotope's tabulated quadrupole moment Q (Stone, IAEA, INDC(NDS)-0833, 2021). A site's number counts its element's sites in the structure's order.", "Any hyperfine field from the 4f moments of Sm is left out.", "The remaining notes are on the crystal's structure and ground state.", "Sm is calculated as trivalent, with its 4f electrons held in the core, so their moment and levels are left out. Its PAW file is pslibrary's, regenerated with an added f projector that was set by agreement with VASP.", "Sm's empty 4f level may really lie below the conduction band, and narrow the gap.", "The gap in r²SCAN is usually too narrow, unless a real 4f level lies inside it."], "caution": "Some of these results are doubtful; see the notes after them.", "values": {"sites": {"K1": {"Vzz_1e21_V_per_m2": -4.74, "asymmetry": 0.0, "Vzz_axis": "along c", "isotope": "39K", "quadrupole_coupling_size_MHz": 6.91, "highest_NQR_line_MHz": 3.45}, "K2": {"Vzz_1e21_V_per_m2": -2.02, "asymmetry": 0.0, "Vzz_axis": "along c", "isotope": "39K", "quadrupole_coupling_size_MHz": 2.95, "highest_NQR_line_MHz": 1.48}, "K3": {"Vzz_1e21_V_per_m2": 3.62, "asymmetry": 0.73, "Vzz_axis": "at 90° to its shortest bond (to O)", "isotope": "39K", "quadrupole_coupling_size_MHz": 5.27, "highest_NQR_line_MHz": 2.86}, "Sm1": {"Vzz_1e21_V_per_m2": null}, "Sm2": {"Vzz_1e21_V_per_m2": null}, "Si": {"Vzz_1e21_V_per_m2": 2.58, "asymmetry": 0.11}, "O1": {"Vzz_1e21_V_per_m2": 7.07, "asymmetry": 0.45, "isotope": "17O", "quadrupole_coupling_size_MHz": 4.38, "highest_NQR_line_MHz": 1.27}, "O2": {"Vzz_1e21_V_per_m2": 3.68, "asymmetry": 0.0, "isotope": "17O", "quadrupole_coupling_size_MHz": 2.28, "highest_NQR_line_MHz": 0.684}, "O3": {"Vzz_1e21_V_per_m2": 3.72, "asymmetry": 0.09, "isotope": "17O", "quadrupole_coupling_size_MHz": 2.3, "highest_NQR_line_MHz": 0.69}}}, "structure": {"cell": {"a": 9.992, "c": 14.511}, "sites": [["K", "2b", 0, 0, 0], ["K", "4c", "1/3", "2/3", 0.25], ["K", "12k", 0.3309, 0, 0.0888], ["Sm", "2a", 0, 0, 0.25], ["Sm", "4d", "1/3", "2/3", 0], ["Si", "12k", 0.3406, 0, 0.6435], ["O", "6g", 0.5969, 0, 0.25], ["O", "12k", 0.1783, 0, 0.6455], ["O", "24l", 0.1536, 0.4751, 0.5936]], "relaxed_in": "r²SCAN", "starting_structure": "a calculated one from the Materials Project"}, "ground_state": {"method": "r²SCAN", "program": "our DFT code", "energy_above_hull_meV_per_atom": 0, "magnetic_order_without_4f_moments": "none"}, "notes_on_the_results": {"notes": ["In 10²¹ V/m², Vzz comes out as −19.1 (asymmetry 0.00) at Sm1 and −2.26 (asymmetry 0.00) at Sm2. That isn't given as a value, since the 4f electrons are frozen as a round shell, which leaves out their own gradient.", "The remaining notes are on the crystal's structure and ground state.", "Learned potentials relaxed some other structures of this formula and put them higher, and DFT didn't calculate them, so one may still be lower."]}, "run_times": {"this_property": ["Our DFT code, r²SCAN single point with electric field gradients (78 atoms, 48 k-points): 25 s on 16 vCPUs (AMD EPYC)."]}}